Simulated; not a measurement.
{"title": "CH₃* + H* → CH₄(g), at an adatom and the nearest rest atom (Si–CH₃ and Si–H) on Si(111)-2×2 with adatoms", "sort": "recombinative desorption", "process": "epitaxy on Si from the vapour, or its doping, pretreatment or contamination", "equation": "CH₃* + H* → CH₄(g)", "surface": "Si(111)-2×2 with adatoms: one adatom over a second-layer atom (the T4 site) and one rest atom in each 2×2 unit, as a model of the clean face's larger reconstruction. It is clean but for the reacting site. The site is an adatom and the nearest rest atom (Si and Si), of which the first bears CH₃ and the second H. In the equation, * marks a group on the surface.", "series": [{"series": "recombinative desorption, as the reaction changes (crystal: Si; face: (111)-2×2 with adatoms; cover of the other sites: none; site: an adatom and the nearest rest atom)", "what_changes": "the reaction", "here": "CH₃* + H* → CH₄(g), at an adatom and the nearest rest atom (Si–CH₃ and Si–H)"}, {"series": "recombinative desorption, as the face changes (reaction: CH₃* + H* → CH₄(g); crystal: Si; cover of the other sites: none)", "what_changes": "the face", "here": "(111)-2×2 with adatoms, at an adatom and the nearest rest atom (Si–CH₃ and Si–H)"}, {"series": "recombinative desorption, as the crystal changes (reaction: CH₃* + H* → CH₄(g); face: (111)-2×2 with adatoms; cover of the other sites: none; site: an adatom and the nearest rest atom)", "what_changes": "the crystal", "here": "Si, at an adatom and the nearest rest atom (Si–CH₃ and Si–H)"}, {"series": "recombinative desorption, as the site's atoms change (reaction: CH₃* + H* → CH₄(g); crystal: Si; face: (111)-2×2 with adatoms; cover of the other sites: none; site: an adatom and the nearest rest atom)", "what_changes": "the site's atoms", "here": "at an adatom and the nearest rest atom (Si–CH₃ and Si–H)"}], "method": {"slab": "The slab has 8 atomic layers, and was built at the bulk's r²SCAN+rVV10 lattice constants. Its lowest two layers are held, as is the underside's ending of H. The top's reconstruction and cover were chosen, and weren't tested against others. For this record DFT relaxed all but the 36 held atoms of the slab's 116 (Si₉₉CH₁₆), in a periodic cell of 13.31 by 13.31 Å at 60° (1.54 nm²) that is 27.5 Å high. Any DFT that went into making the slab beforehand, as for its lattice constants, was done in our DFT code, another plane-wave PAW code.", "dft": "Plane-wave PAW DFT in VASP 6.6.1, with a cutoff of 500 eV, a 2×2 mesh of k-points shifted from Γ by 0.5 and 0.5 of a step, Gaussian smearing of 0.02 eV and a dipole correction. Each gas is one molecule in a box, at the same cutoff. The PAW datasets are VASP's C_GW_new, H_GW and Si, whose projectors are applied in real space on slabs. Structures were converged on r²SCAN+rVV10's own forces, to 0.03 eV/Å unless a doubt says otherwise, by our optimiser, in which a learned potential only chooses the next point. Each energy is then a single point from a fresh start, with its total moment held at a whole number. Where a closed shell on a slab had orbitals that polarise easily, or a narrow gap, a start with opposed moments was tried too, and a triplet if that won, if the gap was narrow or, in r²SCAN+rVV10, if one atom had filled and empty levels close together. A molecule with a small gap was tried at other total moments. Other methods began from r²SCAN+rVV10's moments, and on a slab kept an open shell's total. The lowest state is given, and that search can miss a lower one. The values in HSE06-D3(BJ), rev-vdW-DF2 and RPBE are such single points on r²SCAN+rVV10's structures, and not those methods' own minima or saddles. RPBE has no dispersion term, so can put a state that dispersion binds, as it does a large adsorbed molecule, far too high. The values on a finer k-mesh are single points on the same structures. Short launches in RPBE start each run, seed its spins, and print the charges of r²SCAN+rVV10's orbitals, which they then hold still. Their energies and forces, of which VASP can warn, aren't used.", "search": "Paths were searched with the potential PET-MAD (PET-MAD-S 1.6, learned from r²SCAN without spin), with D3(BJ) added. From 2 choices of reacting atoms it relaxed 96 poses with the bonds half made, tried to climb from 16 of them to saddles, and drove the bonds from 10 other starts, and found 23 paths, repeats included. 3 of the lowest paths were then tried in DFT. A path, or another reaction altogether, may exist.", "zero_point_terms": "They are harmonic, from the vibrations of 14 atoms at and around the reacting bonds, with all the others held. Each is for r²SCAN+rVV10's own states, and needn't suit a method whose value is between others. DFT's are from central differences of 0.03 Å, which soften the turning of an X–H, so that a free H₂'s or HF's reads up to about 200i cm⁻¹. "}, "known_errors": ["This sort of step missed our check against measurements. Against 6 measured barriers to the desorption of H₂ from Si, Ge and diamond, and of HCl and HBr from Ge, with zero-point terms added and the lowest of our mechanisms for each, r²SCAN+rVV10 was off by 0.33 eV on average (15% of their mean size), and too high in 4. On the same structures the error was 0.34 eV (15%) in HSE06-D3(BJ), 0.43 eV (19%) in rev-vdW-DF2, 0.49 eV (21%) in RPBE. Of 8 differences over 0.3 eV between those cases, r²SCAN+rVV10 had the right sign in 8, and was off by 0.63 eV (39%) on average. Most of the references rest on desorption peaks with an assumed prefactor, and are uncertain by about 15%. The largest misses, on diamond, are each for one mechanism. These checks, and any counts of repeated searches, are from calculations in our DFT code, another code. On our DFT code's structures for 81 cases, VASP's barriers and energies differed from that code's by a mean 0.016 eV in r²SCAN+rVV10 (1.4% of their mean size), by 0.009 eV or less in HSE06-D3(BJ) and RPBE (under 1%), and by 0.031 eV in rev-vdW-DF2 (3%). In the 38 quickest of 64 cases that were repeated whole, r²SCAN+rVV10's values differed by a median 0.013 eV (1%). But three of those searches ended with another path or site, and had values up to fourfold, or 1.5 eV, apart.", "In 94 random steps of this kind, a second search with two to four times the tries found a path more than 0.1 eV lower, or one with no barrier, in 6, where barriers averaged 1.0 eV. Six slower ones hadn't ended, and neither search can find a mechanism that wasn't among its routes.", "In our DFT code, a finer k-mesh moved barriers and reaction energies by under 0.01 eV on average (under 1%), and by 0.17 eV at most.", "Energies are electronic ones, extrapolated to no smearing, with no zero-point, thermal or entropy terms and no spin–orbit coupling. They hold for this slab and coverage, and the slab's size wasn't varied for this case."], "reacting_bonds": {"where_the_product's_search_began": "the two groups join and leave", "bonds_to_form": ["C113–H112"], "bonds_to_break": ["Si110–C113", "Si3–H112"]}, "outcome": "No path for this step was found, so the barrier is unknown. One search ended thus: “The search hadn't ended after 81 DFT calculations.” The product is the lowest that a separate search with the potential found, relaxed by DFT.", "values": [{"quantity": "barrier", "definition": "No path was found.", "eV": null}, {"quantity": "reaction energy", "definition": "The energy of the products apart less that of the surface before the step. It's negative where the step releases energy. The surface after is the lowest of 2 relaxed forms.", "eV": {"r²SCAN+rVV10": 1.56, "HSE06-D3(BJ)": 1.64, "rev-vdW-DF2": 1.33, "RPBE": 1.12, "r²SCAN+rVV10 on a finer k-mesh": 1.56}, "agreement": "The slab's 3 methods with dispersion agree on the sign, and span 0.31 eV, or 20% of r²SCAN+rVV10's value. RPBE, without dispersion, has the same sign as r²SCAN+rVV10.", "zero_point_term_to_add_eV": {"r²SCAN+rVV10": -0.01}}], "notes": ["HSE06-D3(BJ)'s exact exchange is on VASP's coarser grid (PRECFOCK = Fast). "], "states": {"about": "All of these are r²SCAN+rVV10's, unless a key names another method. An atom's number is its place in the cell, and a bonded neighbour is any atom within about 1.3 times the sum of the covalent radii, which at a saddle can be a mere contact. Energies count from the surface before the step, with any arriving gas far away. Stiff vibrations are the harmonic ones above 1300 cm⁻¹, of the atoms around the reacting bonds alone. A slab's gap and edges are those of the whole thin slab at its k-points, surface states and underside included, so they aren't the material's own. Those points omit Γ, so they can overstate even the slab's gap, and serve only to compare states. Where a molecule has no bound empty level, its LUMO is a state of its box. The dipole is the whole cell's, and is positive where its positive end is on top. Bader's charges are left out where their basins were doubtful, and on a slab with covalent bonds between like atoms, where their signs can mislead. Hirshfeld's are on another scale, and are usually several times smaller. ", "in_order": [{"state": "the surface before the step", "is": "a minimum", "energy_eV": 0.0, "lengths_Å": {"C113–H112": 4.78, "Si110–C113": 1.88, "Si3–H112": 1.49}, "stiff_vibrations_per_cm": [1429, 1431, 2147, 3017, 3108, 3110], "bonded_neighbours_Å": {"Si3": "H112 1.49, Si15 2.34, Si17 2.34, Si14 2.34", "Si110": "C113 1.88, Si4 2.46, Si2 2.46, Si6 2.46, Si16 2.68", "H112": "Si3 1.49", "C113": "H115 1.09, H114 1.09, H116 1.09, Si110 1.88"}, "hirshfeld_charges_e": {"Si3": 0.05, "Si110": 0.16, "H112": -0.07, "C113": -0.2}, "gap_eV": {"r²SCAN+rVV10": 0.71, "HSE06-D3(BJ)": 1.02}, "band_edges_from_the_vacuum_eV": {"r²SCAN+rVV10": {"highest_filled": -4.79, "lowest_empty": -4.08}, "HSE06-D3(BJ)": {"highest_filled": -4.94, "lowest_empty": -3.91}}, "dipole_e_Å": 0.06}, {"state": "the surface after the step", "is": "a minimum", "bonded_neighbours_Å": {"Si3": "Si15 2.35, Si17 2.35, Si14 2.35", "Si110": "Si16 2.40, Si2 2.47, Si4 2.47, Si6 2.47"}, "hirshfeld_charges_e": {"Si3": -0.12, "Si110": 0.06}, "gap_eV": {"r²SCAN+rVV10": 0.78, "HSE06-D3(BJ)": 1.11}, "band_edges_from_the_vacuum_eV": {"r²SCAN+rVV10": {"highest_filled": -5.12, "lowest_empty": -4.33}, "HSE06-D3(BJ)": {"highest_filled": -5.24, "lowest_empty": -4.13}}, "dipole_e_Å": -0.23}, {"state": "the leaving gas", "is": "a molecule of CH₄", "lengths_Å": {"C113–H112": 1.09}, "bonded_neighbours_Å": {"H112": "C113 1.09", "C113": "H116 1.09, H112 1.09, H115 1.09, H114 1.09"}, "hirshfeld_charges_e": {"H112": 0.04, "C113": -0.16}, "homo_lumo_gap_eV": {"r²SCAN+rVV10": 9.67, "HSE06-D3(BJ)": 10.15}}]}, "structures": {"about": "Positions in Å of the reacting groups and the atoms that hold them, with the vacuum along +z. The slab is periodic in its plane, so two bonded atoms may be printed a cell apart. The minima and saddles are r²SCAN+rVV10's.", "the surface before the step": "Si2 9.01 0.18 17.65; Si3 5.55 1.92 17.76; Si4 11.99 1.92 17.64; Si6 9.01 3.67 17.65; Si14 6.69 0.02 17.02; Si15 3.34 1.93 17.00; Si16 9.99 1.93 16.39; Si17 6.69 3.83 17.02; Si110 10.00 1.92 19.07; H112 5.53 1.92 19.25; C113 10.00 1.93 20.95; H114 10.53 2.80 21.32; H115 8.97 1.95 21.33; H116 10.49 1.03 21.33", "the surface after the step": "Si2 8.93 0.10 17.56; Si3 5.55 1.92 18.16; Si4 12.10 1.92 17.56; Si6 8.93 3.75 17.56; Si14 6.59 0.13 17.05; Si15 3.47 1.93 17.05; Si16 9.99 1.93 16.44; Si17 6.58 3.72 17.05; Si110 9.99 1.92 18.84"}, "run_times": ["relaxations with the learned potential PET-MAD and D3(BJ) (116 atoms): 48 s on 8 vCPUs (AMD EPYC).", "search for the step's paths with the learned potential PET-MAD and D3(BJ) (116 atoms): 2,262 s on 16 vCPUs (AMD EPYC).", "r²SCAN+rVV10 relaxation in VASP, with the learned potential PET-MAD choosing the steps, 3 runs (111 to 116 atoms): 734 to 2,286 s each on 32 vCPUs (AMD EPYC).", "r²SCAN+rVV10 single point in VASP, after a rough start in RPBE, 6 runs (111 to 116 atoms): 502 to 3,502 s each on 32 vCPUs (AMD EPYC, Intel Xeon).", "r²SCAN+rVV10 search for saddles and their ends in VASP, with the learned potential PET-MAD choosing the steps (116 atoms): 86,683 s on 32 vCPUs (Intel Xeon).", "search for the lowest product with the learned potential PET-MAD and D3(BJ) (116 atoms): 97 s on 16 vCPUs (Intel Xeon).", "r²SCAN+rVV10 relaxation of a molecule in VASP, with the learned potential PET-MAD choosing the steps (5 atoms): 106 s on 8 vCPUs (AMD EPYC).", "r²SCAN+rVV10 single point of a molecule in VASP, after a rough start in RPBE, 2 runs (5 atoms): 47 to 73 s each on 8 vCPUs (Intel Xeon).", "rev-vdW-DF2 single point of a molecule in VASP, after a rough start in RPBE (5 atoms): 44 s on 8 vCPUs (AMD EPYC).", "RPBE single point of a molecule in VASP, after a rough start in RPBE (5 atoms): 20 s on 8 vCPUs (Intel Xeon).", "HSE06-D3(BJ) single point of a molecule in VASP, after a rough start in RPBE (5 atoms): 36 s on 8 vCPUs (AMD EPYC).", "rev-vdW-DF2 single point in VASP, after a rough start in RPBE, 2 runs (111 to 116 atoms): 216 to 493 s each on 32 vCPUs (AMD EPYC, Intel Xeon).", "RPBE single point in VASP, after a rough start in RPBE, 2 runs (111 to 116 atoms): 162 to 240 s each on 32 vCPUs (AMD EPYC, Intel Xeon).", "HSE06-D3(BJ) single point in VASP, after a rough start in RPBE, 2 runs (111 to 116 atoms): 1,908 to 2,415 s each on 32 vCPUs (AMD EPYC).", "r²SCAN+rVV10 force constants by finite differences in VASP, 2 runs (111 to 116 atoms): 8,188 to 11,539 s each on 32 vCPUs (Intel Xeon).", "r²SCAN+rVV10 force constants by finite differences in VASP (5 atoms): 751 s on 8 vCPUs (Intel Xeon)."]}